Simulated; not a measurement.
{"material": "amorphous SiO₂/largely crystalline HfO₂ with an oxide layer of 50% Mg and 50% Sm", "family": "dipole layers between amorphous silica and largely crystalline hafnia", "design": {"dopant": "Mg", "codopant": "Sm", "share": 50}, "added_cations_1e14_per_cm2": {"Mg": 3.63, "Sm": 3.63}, "method": "Learned potentials made this structure. NEP89 quenched the two films, and PET-MAD relaxed them, and then, with every mass set to 25 u, melted the middle of the stack at 5000 K, held it at 3200 K for 4.5 ps, cooled it to 1400 K in 9 ps and then to 100 K, and relaxed it. r²SCAN in our DFT code at 500 eV (PAW, Γ point, dipole correction) then relaxed it for up to 12 steps, towards 0.12 eV/Å. Atoms tagged 0 stayed where the potentials put them, and those tagged 2 moved as one body. The undoped stacks' and crystalline oxides' values were calculated beforehand in our DFT code, with the same PAW files. A threshold shift is the vacuum step of a blank, which is the same stack with a layer of HfO₂, less this stack's. The learned potential is poor for open 4f shells, so it melted Y in place of Sm, and only the DFT relaxation tells the two apart. There Sm is trivalent, with its 4f electrons held in the core, so their levels are left out of the gap.", "check_against_measurements": "This method missed its check: for six elements, differences between mean shifts were 0.32 V off, where 0.25 was allowed and predicting no change gives 0.44. That supports a large change's direction, and not its size. The other quantities are unchecked. No measured shift was compared for Sm.", "limits": "There is no silicon channel, gate metal or fixed charge, and the layer was put at the interface by hand. The potentials have no explicit long-range electrostatics. PET-MAD's energies favour large dipoles more than r²SCAN's do, so it probably exaggerates differences between layers. The slab's free faces can set its gap. The melt's height is fixed by an assumed volume for each oxide, which the added thickness mostly repeats.", "note": "This is one small glass. Its step scatters from glass to glass by 0.6 to 1.2 V, depending on the layer, so only the mean of many is a prediction. A state's shares are as our DFT code divides it among the atoms, and another division would give other shares.", "caution": "Some of these results are doubtful; see the notes after them.", "zero_of_the_shifts": "The blank only adds HfO₂ to HfO₂, which should shift nothing, yet its vacuum step lies 0.26 ± 0.05 V from that of the stack with no layer, for an unknown cause. So the zero of these shifts is unsure by about that much, and those from the blank were mostly more negative than the measured ones.", "threshold_shift_of_all_cells_V": {"mean": -0.436, "standard_error": 0.072, "cells": 128, "mean_from_the_stack_with_no_layer": -0.172}, "r2SCAN": {"vacuum_step_hafnia_less_silica_eV": -0.471, "slab_gap_eV": 4.108, "highest_filled_state_shares": {"O": 0.96, "Si": 0.0, "Hf": 0.04, "Sm": 0.0, "Mg": 0.0}, "lowest_empty_state_shares": {"O": 0.57, "Si": 0.14, "Hf": 0.05, "Sm": 0.06, "Mg": 0.2}, "threshold_shift_V": -1.155, "largest_force_left_eV_per_angstrom": 0.08, "dopants": {"Mg": {"effective_coordination_number": 4.19, "oxygen_bond_angstrom": 2.016, "share_of_its_oxygens_on_Si": 0.59, "share_of_its_oxygens_on_Hf": 0.47}, "Sm": {"effective_coordination_number": 5.79, "oxygen_bond_angstrom": 2.326, "share_of_its_oxygens_on_Si": 0.53, "share_of_its_oxygens_on_Hf": 0.47}}, "Si_O_Si_bridges": 42, "oxygens_on_one_Si": 12, "O_O_bonds": 0}, "structure_from_the_learned_potentials": {"cell_angstrom": [10.5, 10.5, 29.0], "elements": "O Si O O O O O O O O O O O Si Si Si O O Si Si O O O O Si Si O Si Si O Si O Si O O O O Si O Si Si O O O Si O O O O O Si O O O O O O O Si O Si O Si O O Si Si Si Si O O O O Hf O O O Hf O O O Hf O O Hf O O Hf Hf O O Hf O O O O Hf O O O O Hf Hf O Hf O Hf Hf O Hf O O O Hf O O Hf O O Hf O O O Hf Hf O Hf O O O O Hf Hf O O Hf O O O O O Hf O O Sm O Mg O O Sm O Mg O O Mg Sm O Sm Mg O O O", "tags": "100110001110111100110010000011100110110001111101011010011110000111001100121121222111221122211111122121222221211212221121221121112212211221112221111111111111111111", "positions_angstrom": [[7.64, 10.322, 12.026], [8.002, 7.991, 6.35], [7.133, 3.147, 7.721], [7.922, 6.46, 9.702], [0.456, 4.478, 9.706], [8.863, 3.274, 5.813], [6.727, 7.056, 5.963], [1.797, 2.548, 8.8], [9.319, 8.454, 13.077], [10.1, 1.645, 13.8], [1.366, 6.831, 10.745], [3.029, 1.208, 6.886], [10.12, 0.075, 11.688], [6.553, 0.658, 11.204], [2.824, 2.822, 15.19], [4.952, 2.38, 13.161], [7.755, 9.486, 5.688], [6.931, 1.698, 5.464], [0.973, 5.315, 14.706], [3.446, 8.758, 12.675], [6.109, 5.636, 8.096], [7.339, 0.576, 7.824], [7.036, 1.988, 10.168], [2.779, 5.827, 8.702], [5.842, 5.8, 6.509], [6.678, 1.872, 8.591], [9.803, 2.257, 8.269], [6.895, 0.259, 6.266], [4.761, 9.164, 9.846], [1.943, 9.078, 13.253], [2.226, 6.249, 12.041], [10.271, 7.116, 8.481], [10.006, 3.238, 6.95], [3.488, 7.119, 12.485], [10.097, 4.513, 14.778], [5.298, 10.439, 6.268], [5.92, 5.385, 10.841], [5.865, 5.144, 12.557], [10.113, 4.796, 7.396], [2.876, 5.554, 7.102], [8.895, 7.682, 9.139], [5.58, 6.107, 13.779], [7.396, 4.633, 12.705], [6.024, 10.133, 10.102], [9.032, 9.389, 11.85], [8.633, 2.494, 12.025], [8.03, 8.326, 7.934], [2.616, 4.876, 11.222], [1.516, 6.285, 6.517], [5.321, 1.303, 12.001], [9.965, 1.595, 12.175], [4.183, 9.732, 8.433], [5.816, 4.574, 17.698], [0.881, 2.665, 6.301], [4.234, 6.1, 6.378], [9.046, 8.69, 10.361], [2.273, 4.336, 14.926], [3.772, 9.25, 11.12], [1.756, 5.454, 9.928], [3.01, 3.944, 6.908], [10.464, 6.344, 7.057], [6.355, 4.455, 5.694], [4.367, 0.51, 7.471], [1.182, 6.068, 13.256], [0.418, 2.278, 11.006], [6.285, 6.342, 9.563], [2.219, 2.569, 7.22], [7.271, 3.165, 6.108], [0.403, 2.835, 9.516], [5.379, 7.671, 9.634], [9.401, 7.14, 6.051], [5.075, 1.674, 8.374], [7.86, 1.99, 19.737], [9.516, 10.1, 23.108], [7.788, 9.953, 19.621], [0.786, 7.241, 19.885], [6.016, 8.636, 21.715], [9.577, 5.937, 19.425], [2.516, 0.859, 21.528], [2.517, 3.385, 21.716], [7.766, 0.894, 23.484], [0.836, 8.521, 17.596], [6.166, 2.324, 14.198], [4.254, 4.784, 19.706], [7.765, 7.518, 22.004], [4.264, 6.144, 23.476], [2.479, 2.061, 18.118], [4.205, 3.323, 18.253], [2.516, 10.102, 23.109], [4.267, 8.952, 23.536], [9.514, 0.854, 21.525], [6.124, 0.64, 19.384], [4.842, 3.864, 12.548], [9.756, 4.582, 17.773], [3.491, 2.016, 13.859], [7.735, 7.266, 19.698], [7.868, 3.39, 17.752], [4.266, 0.894, 23.48], [2.516, 8.635, 21.717], [8.02, 1.953, 16.053], [6.017, 6.111, 21.523], [2.485, 5.988, 19.425], [4.266, 2.269, 22.009], [9.516, 3.38, 21.72], [6.016, 4.853, 23.105], [7.763, 3.704, 23.535], [4.264, 7.52, 22.006], [0.849, 3.344, 18.43], [7.765, 8.952, 23.531], [7.76, 8.479, 17.941], [0.759, 4.719, 19.852], [0.767, 3.701, 23.535], [9.251, 9.89, 17.55], [6.017, 10.103, 23.108], [9.518, 8.631, 21.717], [0.763, 6.142, 23.485], [9.46, 0.604, 19.355], [4.237, 7.307, 19.881], [9.519, 6.104, 21.524], [2.536, 0.624, 19.429], [2.51, 6.108, 21.526], [4.266, 3.703, 23.534], [7.748, 4.573, 16.042], [4.288, 8.604, 18.218], [0.765, 7.514, 22.01], [2.533, 7.397, 17.9], [5.989, 5.846, 19.374], [0.702, 9.416, 15.744], [0.766, 8.951, 23.536], [7.765, 6.145, 23.476], [0.874, 9.978, 19.034], [2.516, 4.852, 23.108], [7.765, 2.267, 22.01], [9.711, 7.296, 17.89], [2.46, 4.546, 17.919], [0.766, 2.266, 22.009], [6.016, 3.386, 21.714], [6.047, 9.736, 17.746], [3.003, 9.816, 17.213], [0.744, 1.919, 19.95], [6.018, 0.86, 21.527], [9.516, 4.851, 23.108], [0.764, 0.892, 23.48], [4.265, 10.018, 19.631], [6.177, 6.043, 15.867], [4.139, 2.833, 16.159], [6.008, 1.765, 15.998], [7.809, 7.39, 16.212], [9.792, 2.031, 17.867], [2.688, 10.278, 15.032], [5.733, 7.18, 17.794], [9.318, 5.946, 16.239], [7.774, 4.756, 19.352], [1.664, 1.771, 15.616], [0.411, 8.12, 14.092], [9.992, 0.877, 15.921], [6.033, 2.066, 17.912], [8.351, 3.261, 14.198], [7.692, 3.792, 11.015], [0.672, 6.649, 15.614], [4.328, 2.022, 19.877], [4.349, 9.403, 13.841]]}, "structure_after_r2SCAN": {"cell_angstrom": [10.5, 10.5, 29.0], "elements": "O Si O O O O O O O O O O O Si Si Si O O Si Si O O O O Si Si O Si Si O Si O Si O O O O Si O Si Si O O O Si O O O O O Si O O O O O O O Si O Si O Si O O Si Si Si Si O O O O Hf O O O Hf O O O Hf O O Hf O O Hf Hf O O Hf O O O O Hf O O O O Hf Hf O Hf O Hf Hf O Hf O O O Hf O O Hf O O Hf O O O Hf Hf O Hf O O O O Hf Hf O O Hf O O O O O Hf O O Sm O Mg O O Sm O Mg O O Mg Sm O Sm Mg O O O", "tags": "100110001110111100110010000011100110110001111101011010011110000111001100121121222111221122211111122121222221211212221121221121112212211221112221111111111111111111", "positions_angstrom": [[7.735, 10.319, 12.021], [8.002, 7.991, 6.35], [7.133, 3.147, 7.721], [7.932, 6.453, 9.675], [0.467, 4.498, 9.714], [8.863, 3.274, 5.813], [6.727, 7.056, 5.963], [1.797, 2.548, 8.8], [9.52, 8.559, 13.113], [10.272, 1.676, 13.696], [1.418, 6.862, 10.726], [3.029, 1.208, 6.886], [10.188, 0.102, 11.548], [6.643, 0.637, 11.19], [3.095, 2.955, 15.177], [5.152, 2.388, 13.149], [7.755, 9.486, 5.688], [6.931, 1.698, 5.464], [1.244, 5.403, 14.7], [3.593, 8.806, 12.659], [6.109, 5.636, 8.096], [7.339, 0.576, 7.824], [7.074, 1.982, 10.154], [2.779, 5.827, 8.702], [5.842, 5.8, 6.509], [6.678, 1.872, 8.591], [9.803, 2.257, 8.269], [6.895, 0.259, 6.266], [4.816, 9.191, 9.831], [2.126, 9.173, 13.277], [2.325, 6.315, 12.0], [10.271, 7.116, 8.481], [10.006, 3.238, 6.95], [3.6, 7.18, 12.394], [10.412, 4.541, 14.809], [5.298, 10.439, 6.268], [5.929, 5.392, 10.793], [5.987, 5.188, 12.491], [10.113, 4.796, 7.396], [2.876, 5.554, 7.102], [8.895, 7.682, 9.139], [5.701, 6.185, 13.674], [7.538, 4.723, 12.582], [6.11, 10.126, 10.073], [9.14, 9.407, 11.844], [8.775, 2.528, 11.897], [8.03, 8.326, 7.934], [2.672, 4.908, 11.215], [1.516, 6.285, 6.517], [5.424, 1.28, 12.0], [10.09, 1.608, 12.092], [4.183, 9.732, 8.433], [6.137, 4.765, 17.672], [0.881, 2.665, 6.301], [4.234, 6.1, 6.378], [9.069, 8.644, 10.39], [2.586, 4.468, 14.851], [3.855, 9.334, 11.11], [1.775, 5.461, 9.939], [3.01, 3.944, 6.908], [10.464, 6.344, 7.057], [6.355, 4.455, 5.694], [4.367, 0.51, 7.471], [1.332, 6.17, 13.247], [0.588, 2.294, 10.988], [6.295, 6.357, 9.543], [2.219, 2.569, 7.22], [7.271, 3.165, 6.108], [0.421, 2.853, 9.512], [5.406, 7.693, 9.608], [9.401, 7.14, 6.051], [5.075, 1.674, 8.374], [8.179, 2.184, 19.7], [9.862, 10.284, 23.07], [8.096, 10.138, 19.608], [1.129, 7.452, 19.792], [6.362, 8.82, 21.677], [9.883, 6.078, 19.403], [2.862, 1.043, 21.49], [2.863, 3.569, 21.678], [8.112, 1.078, 23.446], [1.121, 8.663, 17.763], [6.389, 2.31, 14.155], [4.576, 4.957, 19.674], [8.111, 7.702, 21.966], [4.61, 6.328, 23.438], [2.811, 2.265, 18.091], [4.528, 3.505, 18.226], [2.862, 10.286, 23.071], [4.613, 9.136, 23.498], [9.86, 1.038, 21.487], [6.45, 0.833, 19.37], [5.027, 3.862, 12.528], [10.044, 4.733, 17.759], [3.705, 2.063, 13.876], [8.073, 7.44, 19.697], [8.155, 3.569, 17.717], [4.612, 1.078, 23.441], [2.862, 8.819, 21.679], [8.256, 2.133, 16.065], [6.363, 6.295, 21.485], [2.826, 6.156, 19.375], [4.612, 2.453, 21.971], [9.862, 3.564, 21.682], [6.362, 5.037, 23.067], [8.109, 3.888, 23.496], [4.61, 7.704, 21.968], [1.167, 3.516, 18.388], [8.111, 9.136, 23.493], [8.067, 8.646, 17.949], [1.1, 4.917, 19.797], [1.113, 3.885, 23.496], [9.587, 10.02, 17.596], [6.363, 10.287, 23.07], [9.864, 8.815, 21.678], [1.109, 6.326, 23.446], [9.785, 0.789, 19.351], [4.576, 7.472, 19.858], [9.865, 6.288, 21.486], [2.889, 0.795, 19.368], [2.856, 6.292, 21.488], [4.612, 3.887, 23.496], [8.043, 4.772, 15.996], [4.636, 8.808, 18.279], [1.111, 7.698, 21.972], [2.897, 7.605, 17.867], [6.318, 6.023, 19.36], [1.042, 9.471, 15.836], [1.112, 9.135, 23.498], [8.111, 6.329, 23.438], [1.167, 10.166, 19.126], [2.862, 5.036, 23.07], [8.111, 2.451, 21.972], [9.995, 7.43, 17.88], [2.788, 4.742, 17.864], [1.112, 2.45, 21.97], [6.362, 3.57, 21.676], [6.356, 9.948, 17.71], [3.3, 10.113, 17.424], [1.08, 2.124, 19.907], [6.364, 1.044, 21.489], [9.862, 5.035, 23.07], [1.11, 1.076, 23.442], [4.634, 10.185, 19.7], [6.44, 6.28, 15.798], [4.429, 2.98, 16.116], [6.276, 1.89, 16.002], [8.144, 7.617, 16.177], [10.107, 2.192, 17.846], [3.007, 10.375, 15.107], [6.108, 7.404, 17.822], [9.621, 6.097, 16.245], [8.087, 4.936, 19.332], [1.907, 1.955, 15.634], [0.627, 8.222, 14.157], [10.258, 0.983, 15.902], [6.322, 2.261, 17.894], [8.588, 3.392, 14.13], [7.757, 3.798, 10.929], [0.956, 6.719, 15.615], [4.654, 2.198, 19.835], [4.571, 9.375, 13.801]]}, "notes_on_the_results": {"known_limit": "Where our DFT code holds a lanthanide's 4f shell in the core, it uses pslibrary's PAW files with an added f projector. That projector was set by agreement with VASP, so a repeat in VASP isn't wholly independent. "}, "run_times": ["melt and quench of 2 cells with the learned potential PET-MAD, 64 runs (162 atoms): 2,073 to 5,385 s each on 4 vCPUs (AMD EPYC, Intel Xeon).", "r²SCAN relaxation in our DFT code, 128 runs (162 atoms): 126 to 837 s each on 16 vCPUs (AMD EPYC, Intel Xeon).", "HSE06 single point in our DFT code, 4 runs (162 atoms): 454 to 574 s each on 16 vCPUs (AMD EPYC)."]}